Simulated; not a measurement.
{"material": "amorphous Ta₅₈Ti₃₅Nb₇ oxide", "family": "optical oxide films and glasses", "design": {"base": "Ta", "second": "Ti", "second_percent": 35, "third": "Nb", "third_percent": 7, "fourth": null, "fourth_percent": 0}, "nominal_atomic_percent": {"Nb": 2.11, "O": 69.92, "Ta": 17.44, "Ti": 10.53}, "method": "One cell of this glass, which learned potentials quenched from the melt and DFT then relaxed. One cell's values scatter about the glass's. Springs kept the hot anions from pairing. So fast a quench leaves more disorder than a real glass has, and the composition may really crystallise or unmix. VASP then calculated the cells in r²SCAN+rVV10 at one k-point, without spin. A cell counts as relaxed if no force is over 0.15 eV/Å. A learned potential proposes how the ions follow a strain or a field, and directions in which it slides are pinned. That can leave one cell's modulus a fifth too high. The moduli are Voigt's averages, an upper bound. Neighbours are counted within 1.32 times the cation's usual distance to its three nearest anions, and their means are over the cations. The mean bond length averages each kind of bond's median. The formation energy is from the elements' crystals and molecules, whose runs had their own cutoff and k-meshes, with no correction. The electrons' responses are plain r²SCAN's. The spectrum is of independent electrons on a finer mesh, with the empty bands raised by HSE06's shift. Tauc's line is fitted where α is 30,000 to 200,000 per cm, and no gap is given where it ends well below the cells' lowest transitions. The index is at 633 nm, from ε∞ in a finite field, with that spectrum's dispersion.", "check_against_measurements": {"summary": "Against measurements on dense films and bulk glasses of oxides and oxynitrides, this method's mean error, and its root-mean-square error in a change, were: density 1% low and 5% (45 cases); Young's modulus 18% low and 21% (29 cases); index 1% high and 3% (34 cases); dielectric constant κ 3% low and 37% (76 cases); Tauc gap 13% low and 23% (31 cases, and 1 with no value). Over amorphous materials of all sorts, they were 1% high and 2% for 50 bond lengths, and 1% high and 13% for 53 coordination numbers. No formation energy or thermal conductivity was compared.", "properties": {"density": {"bar": "met", "least_change_taken_as_resolved": "12%"}, "Young's modulus": {"bar": "missed, with an error in a change of 21% (23% among films), against a bar of 11% and 64% for predicting no change", "least_change_taken_as_resolved": "26%"}, "refractive index": {"bar": "missed, with an error in a change of 4.1% among films, against a bar of 3.5% and 19% for predicting no change", "least_change_taken_as_resolved": "7%"}, "dielectric constant κ": {"bar": "missed, with an error in a change of 37% (45% among films), against a bar of 15% and 90% for predicting no change", "least_change_taken_as_resolved": "57%"}, "Tauc gap": {"bar": "missed, with an error in a change of 23%, against a bar of 9% and 39% for predicting no change", "least_change_taken_as_resolved": "26%"}, "mean bond length": {"bar": "missed, with an error in a change of 2.7% among films, against a bar of 2% and 22% for predicting no change", "least_change_taken_as_resolved": "4%"}, "mean coordination number": {"bar": "missed, with an error in a change of 13% (15% among films), against a bar of 10% and 69% for predicting no change", "least_change_taken_as_resolved": "17%"}}}, "atoms_in_the_cell": {"Nb": 2, "O": 72, "Ta": 18, "Ti": 11}, "density_g_per_cm3": 6.311, "mean_coordination": 5.71, "mean_bond_length_angstrom": 1.948, "formation_energy_ev_per_atom": -3.111, "static_dielectric_constant": 24.215, "refractive_index": 2.217, "tauc_gap_ev": 4.229, "electronic_dielectric_constant": 4.679, "hse06_gap_between_levels_at_gamma_ev": 4.168, "failures": ["It gave no elastic constants. They came out unstable, which this method's noise can cause."], "structure_from_the_learned_potential": {"cubic_cell_side_angstrom": 11.055, "positions_angstrom": {"Nb": [[3.199, 1.302, 8.106], [8.894, 10.635, 5.219]], "O": [[10.515, 4.132, 6.502], [2.609, 10.857, 7.2], [3.286, 5.133, 5.748], [6.664, 7.565, 2.721], [9.418, 2.315, 8.31], [10.85, 9.985, 2.079], [4.779, 9.388, 10.754], [5.352, 5.383, 2.518], [0.794, 6.22, 6.025], [4.214, 7.509, 4.019], [10.366, 9.571, 4.67], [2.835, 7.324, 10.074], [0.492, 7.446, 2.951], [7.041, 8.525, 9.944], [0.573, 4.74, 8.438], [2.301, 4.597, 10.672], [5.446, 4.396, 7.18], [0.435, 7.154, 8.631], [6.33, 10.234, 8.004], [9.648, 8.758, 9.241], [9.823, 1.207, 5.581], [5.46, 3.867, 4.47], [8.32, 5.384, 6.706], [8.187, 10.859, 9.691], [9.161, 7.357, 1.886], [3.585, 7.881, 7.03], [4.551, 9.928, 5.626], [3.383, 3.483, 3.037], [5.538, 9.934, 3.151], [9.219, 4.882, 1.878], [7.1, 6.262, 0.385], [6.479, 1.577, 9.605], [6.819, 4.503, 9.518], [8.995, 5.956, 9.219], [5.621, 6.26, 5.661], [4.957, 1.435, 7.053], [6.581, 11.035, 0.758], [2.945, 8.08, 1.551], [2.807, 5.414, 8.068], [0.75, 4.64, 2.281], [1.275, 3.583, 4.847], [8.795, 10.096, 6.928], [9.593, 7.318, 4.421], [1.972, 2.23, 1.127], [2.052, 1.731, 9.555], [2.62, 5.859, 3.366], [0.363, 6.36, 0.082], [4.205, 3.005, 9.097], [7.055, 0.335, 5.104], [2.323, 2.737, 7.101], [5.351, 6.51, 8.841], [10.74, 0.058, 8.555], [4.319, 0.329, 9.423], [2.314, 10.57, 0.952], [7.604, 5.736, 4.271], [8.238, 3.332, 4.888], [7.508, 7.548, 7.717], [8.275, 1.417, 2.607], [1.495, 1.101, 3.331], [8.945, 2.404, 0.026], [4.645, 2.991, 0.655], [10.717, 2.349, 2.247], [1.639, 9.529, 9.708], [5.603, 1.577, 2.946], [7.122, 3.797, 2.059], [10.873, 0.685, 0.016], [7.26, 8.59, 5.273], [9.82, 7.512, 6.748], [7.302, 2.882, 7.04], [0.898, 8.999, 6.787], [1.937, 8.645, 4.689], [8.317, 9.954, 3.242]], "Ta": [[7.388, 5.846, 2.226], [0.836, 0.46, 1.607], [9.545, 1.082, 9.759], [10.173, 5.866, 7.781], [4.383, 6.143, 7.271], [6.074, 3.108, 8.627], [7.128, 6.543, 9.573], [6.805, 4.424, 5.66], [3.009, 9.024, 10.997], [9.219, 2.77, 6.428], [2.973, 2.931, 10.74], [5.235, 3.338, 2.404], [0.233, 9.32, 8.542], [10.77, 6.081, 1.754], [1.627, 4.403, 6.615], [6.037, 10.72, 9.952], [6.828, 0.181, 2.569], [1.496, 3.021, 3.098]], "Ti": [[0.175, 7.789, 5.361], [2.857, 9.28, 6.193], [8.22, 7.064, 5.676], [8.033, 9.11, 8.45], [1.624, 6.077, 9.657], [9.007, 2.851, 1.758], [2.463, 7.6, 3.191], [9.758, 8.788, 2.925], [5.769, 11.019, 6.391], [4.239, 5.562, 4.141], [5.845, 8.43, 4.028]]}}, "structure_relaxed_by_dft": {"cubic_cell_side_angstrom": 11.046, "positions_angstrom": {"Nb": [[3.19, 1.303, 8.118], [8.897, 10.642, 5.197]], "O": [[10.522, 4.145, 6.518], [2.613, 10.837, 7.203], [3.297, 5.129, 5.74], [6.652, 7.57, 2.721], [9.403, 2.327, 8.306], [10.826, 9.97, 2.048], [4.808, 9.362, 10.776], [5.345, 5.387, 2.525], [0.82, 6.226, 5.993], [4.199, 7.502, 4.023], [10.362, 9.579, 4.642], [2.844, 7.332, 10.034], [0.485, 7.431, 2.966], [7.033, 8.523, 9.926], [0.582, 4.743, 8.445], [2.326, 4.616, 10.68], [5.438, 4.395, 7.173], [0.441, 7.154, 8.61], [6.319, 10.217, 8.0], [9.634, 8.744, 9.233], [9.834, 1.218, 5.572], [5.459, 3.851, 4.464], [8.333, 5.375, 6.704], [8.184, 10.84, 9.68], [9.134, 7.326, 1.895], [3.578, 7.874, 7.004], [4.557, 9.92, 5.609], [3.385, 3.506, 3.049], [5.509, 9.93, 3.137], [9.211, 4.867, 1.89], [7.083, 6.242, 0.385], [6.473, 1.558, 9.584], [6.811, 4.494, 9.48], [8.997, 5.94, 9.239], [5.633, 6.255, 5.652], [4.969, 1.444, 7.07], [6.59, 11.045, 0.767], [2.921, 8.045, 1.523], [2.808, 5.407, 8.058], [0.746, 4.624, 2.27], [1.27, 3.597, 4.848], [8.782, 10.09, 6.902], [9.565, 7.331, 4.418], [1.982, 2.227, 1.138], [2.042, 1.729, 9.563], [2.601, 5.862, 3.341], [0.374, 6.369, 0.084], [4.193, 2.995, 9.091], [7.046, 0.329, 5.092], [2.316, 2.732, 7.103], [5.337, 6.519, 8.841], [10.729, 0.052, 8.542], [4.304, 0.311, 9.437], [2.329, 10.559, 0.963], [7.601, 5.724, 4.268], [8.252, 3.337, 4.874], [7.5, 7.521, 7.713], [8.265, 1.421, 2.664], [1.49, 1.092, 3.344], [8.915, 2.38, 0.047], [4.659, 2.985, 0.655], [10.71, 2.333, 2.248], [1.629, 9.531, 9.708], [5.572, 1.569, 2.962], [7.119, 3.793, 2.061], [10.883, 0.709, 0.008], [7.239, 8.585, 5.274], [9.814, 7.507, 6.743], [7.299, 2.874, 7.009], [0.892, 8.991, 6.764], [1.928, 8.663, 4.666], [8.294, 9.932, 3.236]], "Ta": [[7.39, 5.846, 2.23], [0.841, 0.465, 1.605], [9.54, 1.086, 9.742], [10.151, 5.861, 7.78], [4.386, 6.139, 7.262], [6.068, 3.081, 8.593], [7.118, 6.527, 9.562], [6.793, 4.418, 5.648], [3.019, 9.024, 10.981], [9.223, 2.78, 6.415], [2.982, 2.938, 10.74], [5.24, 3.334, 2.408], [0.237, 9.298, 8.526], [10.761, 6.072, 1.752], [1.628, 4.409, 6.625], [6.04, 10.687, 9.96], [6.811, 0.189, 2.589], [1.5, 3.017, 3.102]], "Ti": [[0.18, 7.783, 5.342], [2.858, 9.281, 6.175], [8.198, 7.069, 5.685], [8.034, 9.105, 8.432], [1.631, 6.073, 9.655], [8.996, 2.841, 1.773], [2.46, 7.609, 3.181], [9.74, 8.785, 2.913], [5.762, 11.011, 6.394], [4.215, 5.554, 4.124], [5.831, 8.432, 4.023]]}}, "run_times": ["melt and quench on the learned potential PET-MAD-S 1.6 (with VASP's single points, to correct its pressure), 6 runs (100 to 103 atoms): 5,015 to 8,744 s each on 4 vCPUs (AMD EPYC, Intel Xeon).", "r²SCAN+rVV10 relaxation in VASP, 6 runs (100 to 103 atoms): 326 to 3,262 s each on 16 vCPUs (AMD EPYC, Intel Xeon).", "r²SCAN response to a field in VASP, 4 runs (100 to 103 atoms): 2,190 to 3,337 s each on 16 vCPUs (AMD EPYC).", "r²SCAN response to a field in VASP (again, by damped steps, as the Born charges had missed their sum rule), 2 runs (103 atoms): 3,954 to 5,090 s each on 16 vCPUs (AMD EPYC).", "r²SCAN+rVV10 force constants in VASP, 4 runs (100 to 103 atoms): 687 to 1,165 s each on 16 vCPUs (AMD EPYC, Intel Xeon).", "r²SCAN+rVV10 elastic constants in VASP, with no result, 2 runs: 1,824 to 1,951 s each on 16 vCPUs (AMD EPYC, Intel Xeon).", "HSE06 levels in VASP, 4 runs (100 to 103 atoms): 194 to 401 s each on 16 vCPUs (AMD EPYC, Intel Xeon).", "r²SCAN optical spectrum in VASP, 4 runs (100 to 103 atoms): 783 to 1,024 s each on 16 vCPUs (AMD EPYC, Intel Xeon).", "r²SCAN+rVV10 elastic constants in VASP, 4 runs (100 to 103 atoms): 1,334 to 1,736 s each on 16 vCPUs (AMD EPYC)."]}